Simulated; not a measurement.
{"title": "Diffusion of Sn through ScAl, by Al vacancies", "series": ["Guests in ScAl, on the Al site", "Sn in intermetallic compounds, on a host atom's site"], "method": "Plane-wave PAW DFT in our DFT code, in a neutral periodic cell of the ideal crystal, of fixed size, at 0 K, with no zero-point energy or spin–orbit coupling. The learned potential PET-OMat-S 1.0 proposed starting structures, and gives none of the values. r²SCAN relaxed them with quicker settings: a 2×2×2 k-mesh, a smearing of 0.2 eV, coarser grids, larger cores for a host's late metals, and plane waves that fade out around 390 eV. r²SCAN's energies are single points at those structures, on a 5×5×5 mesh (interpolated from a coarser one) with that cutoff at 390 eV and a search for lower electronic and magnetic states, and are extrapolated from a smearing of 0.1 eV to none. PBEsol, RPBE and optB86b-vdW gave single points on the coarse mesh, with spin only where r²SCAN has moments and with those structures stretched to each one's own lattice, and take r²SCAN's correction for the mesh.", "search": "The potential found 9 forms and tried 42 paths between them. r²SCAN then made 13 relaxations, screened the saddles that could matter by single points, and made 6 climbing-image elastic bands, from bent starts. No saddle's vibrations were calculated. The search allows one vacancy, within 6.1 Å of the guest, and at most one host atom on a wrong site, so it leaves out clusters of vacancies. This is diffusion through the perfect lattice, while in a real film grain boundaries are often much faster.", "definitions": "The migration barrier is the highest saddle of the lowest path found on which the guest can travel without end, over the defect's lowest form. The pair has to travel as a whole, so the vacancy must also get round the guest, or leave it and come back. A binding energy is positive where the two attract. The activation energies are the highest saddle over the lone guest on its site, with and without the cost of making the vacancy, and hold at low temperature while few guests are paired. But where a vacancy costs less than the binding energy, most guests on these sites are paired in equilibrium, so the one with equilibrium vacancies counts from the pair, and equals the migration barrier. Clusters aren't allowed for. A guest that prefers another sort of site has to pay that difference too. A removed host atom goes to a reservoir at either of two limits. Each is where the host meets that pure element (hexagonal close-packed Sc; face-centred cubic Al) or, if that comes first, where the other element's vacancies cost nothing. Each method has its own limits, which are named as in r²SCAN. These are outer bounds, which ignore antisites, the host's other compounds and any that the guest would form. A relaxation volume is by how much the defect would swell a free crystal, and directions are on the conventional cell's three axes.", "known_errors": "Against measurements, the main method's activation energies with equilibrium vacancies, taken at a pure element's chemical potential or midway between the two and not at these records' narrower limits, were 51% off on average (2.25 eV, and at worst 101% too high, for Mo in MoSi₂) for 10 cases in TiC, ZrC, NbC, NiAl, MoSi₂, TiSi₂, CoSi₂ and TiN, and 9 were too high. That misses our mark for the values. The other functionals erred alike. The cell's size and the search's limits explain a part. The rest, which wasn't tested, is probably that real samples are off stoichiometry, and diffuse by clusters of defects or along boundaries. So diffusion in a real film may be many decades faster. The barrier wasn't checked apart from the other terms. In tests, a final mesh 1.6 times as dense moved 9 barriers by 0.01 eV on average (0.4% of their size, and 0.03 eV at most), and 21 vacancies' formation energies by 0.03 eV on average (1.4% of their size, and 0.13 eV at most). Cells of twice the size moved 14 barriers by 0.09 eV on average (3.0% of their size, and 0.39 eV at most), and 12 vacancies' formation energies by 0.07 eV on average (2.3% of their size, and 0.29 eV at most). VASP in our DFT code's place moved 7 barriers by 0.01 eV on average (0.3% of their size, and 0.02 eV at most), and 4 vacancies' formation energies by 0.01 eV on average (0.3% of their size, and 0.02 eV at most). The search can miss a lower path or form. Of 53 routes that a test searched again, twice as hard and with other potentials, 4 ended with a saddle or a resting form over 0.1 eV lower, and 2 with one that much higher, by up to 23% of the barrier. Binding energies are less sure in proportion. The denser mesh moved 7 of them by 0.03 eV on average (9% of their size, and 0.06 eV at most), and the larger cells moved 10 by 0.04 eV (10%, and 0.14 eV at most).", "doubts": ["Some of these results are doubtful; see the notes after them."], "host": {"name": "ScAl", "structure": "CsCl type", "space_group": "Pm-3m (221)", "r²SCAN lattice constants, Å": [3.371, 3.371, 3.371], "r²SCAN bulk modulus, GPa": 81, "supercell": "108 sites, at least 14.3 Å from their images", "formation energy, eV per atom": {"r²SCAN": -0.49, "PBEsol": -0.47, "RPBE": -0.43, "optB86b-vdW": -0.48}, "r²SCAN mean Bader charges, e": {"Sc": 1.28, "Al": -1.28}, "r²SCAN chemical potentials, in eV from the pure elements'": {"Sc-rich": {"Sc": 0.0, "Al": -0.98}, "Al-rich": {"Sc": -0.98, "Al": 0.0}}}, "values": {"migration barrier, eV": {"r²SCAN": 2.72, "PBEsol": 2.56, "RPBE": 2.37, "optB86b-vdW": 2.44}, "vacancy's formation energy, eV": {"against pure Al": {"r²SCAN": 1.44, "PBEsol": 1.51, "RPBE": 1.24, "optB86b-vdW": 1.44}, "Sc-rich": {"r²SCAN": 0.45, "PBEsol": 0.58, "RPBE": 0.38, "optB86b-vdW": 0.49}, "Al-rich": {"r²SCAN": 1.44, "PBEsol": 1.51, "RPBE": 1.24, "optB86b-vdW": 1.44}}, "activation energy with equilibrium vacancies, eV": {"Sc-rich": {"r²SCAN": 2.95, "PBEsol": 2.96, "RPBE": 2.58, "optB86b-vdW": 2.77}, "Al-rich": {"r²SCAN": 3.93, "PBEsol": 3.89, "RPBE": 3.45, "optB86b-vdW": 3.72}}, "binding energy of the lowest pair, eV": {"r²SCAN": 0.22, "PBEsol": 0.18, "RPBE": 0.16, "optB86b-vdW": 0.17}, "activation energy at a fixed concentration of vacancies, eV": {"r²SCAN": 2.5, "PBEsol": 2.38, "RPBE": 2.2, "optB86b-vdW": 2.28}, "r²SCAN binding energy of a pair 5.84 Å apart, partly with the quicker settings, eV": 0.08, "the path's highest hop that moves the guest": {"in which": "the guest moves 3.24 Å", "its top over the lowest pair, eV": {"r²SCAN": 2.5, "PBEsol": 2.41, "RPBE": 2.14, "optB86b-vdW": 2.29}}, "directions": "That barrier is for travel in all three dimensions.", "agreement": "r²SCAN, PBEsol, RPBE and optB86b-vdW put the migration barrier from 2.37 to 2.72 eV, a spread of 13% of r²SCAN's value."}, "rates": {"about": "Each is log₁₀ of a rate in s⁻¹, as ν exp(−E/kT) with that functional's energy. ν is 6.5 THz, the frequency in a sine-shaped well of the limiting hop's r²SCAN height, length and mass. That leaves out the entropy and the number of equivalent hops, which can add two or more decades, and an error of 0.1 eV is 0.75 decades at 400 °C.", "one pair's passages over the highest saddle": {"100 °C": {"r²SCAN": -23.9, "PBEsol": -21.7, "RPBE": -19.2, "optB86b-vdW": -20.2}, "400 °C": {"r²SCAN": -7.5, "PBEsol": -6.3, "RPBE": -4.9, "optB86b-vdW": -5.5}, "800 °C": {"r²SCAN": 0.0, "PBEsol": 0.8, "RPBE": 1.7, "optB86b-vdW": 1.3}}}, "the lowest form, in r²SCAN": {"form": "The guest is on a site of Al, 0.06 Å from its centre. Empty site: Al (3.3 Å from the guest).", "guest's nearest atoms' distances, Å": {"Sc": [2.92, 2.92, 2.92, 2.92, 2.98, 2.98, 2.98, 2.98], "Al": [3.4, 3.41, 3.41, 3.41, 3.5]}, "guest's Bader charge, e": -1.81, "guest's Bader volume, Å³": 33.4, "guest's moment, μB": 0.0, "relaxation volume, Å³": 3.7, "atoms around the guest (x y z from it, Å)": "Sc -1.67 -1.71 1.68; Sc 1.68 -1.71 -1.68; Sc -1.67 -1.71 -1.68; Sc 1.68 -1.71 1.68; Sc -1.69 1.76 -1.70; Sc -1.69 1.76 1.70; Sc 1.70 1.76 -1.70; Sc 1.70 1.76 1.70; Al -3.40 0.04 0.00; Al 0.00 0.05 3.41; Al 0.00 0.05 -3.41; Al 3.41 0.04 0.00; Al 0.00 3.50 0.00"}, "the highest saddle, in r²SCAN": {"on a hop in which": "an atom of Al moves 3.39 Å", "that atom's nearest atoms' distances, Å": {"Sc": [2.63, 2.64, 2.66, 2.66]}, "guest's nearest atoms' distances, Å": {"Sc": [2.95, 2.95, 2.95, 2.95, 2.96, 2.96, 3.01, 3.01], "Al": [3.27, 3.41, 3.48, 3.48, 3.48, 3.78]}, "guest's Bader charge, e": -1.73, "guest's Bader volume, Å³": 32.6, "guest's moment, μB": 0.0, "relaxation volume, Å³": 15.3, "atoms around the guest (x y z from it, Å)": "Sc 1.69 -1.75 1.66; Sc 1.69 -1.75 -1.66; Sc -1.64 -1.56 1.89; Sc -1.64 -1.56 -1.89; Sc -1.62 1.73 -1.78; Sc -1.62 1.73 1.78; Sc 1.82 1.72 -1.66; Sc 1.82 1.72 1.66; Al -3.27 0.06 0.00; Al 0.04 3.41 0.00; Al 3.48 -0.08 0.00; Al 0.19 0.06 -3.48; Al 0.19 0.06 3.48"}, "path": {"about": "Energies here are r²SCAN's with the quicker settings, over form A, which is the lowest with the final ones. These hops can be repeated without end, and each round advances the guest by 2.38 Å along [1 1 0] on average.", "forms": {"A": {"energy, eV": 0.0, "form": "The guest is on a site of Al, 0.06 Å from its centre. Empty site: Al (3.3 Å from the guest)."}, "B": {"energy, eV": 0.14, "form": "The guest is on a site of Al, 0.03 Å from its centre. Empty site: Al (4.7 Å from the guest)."}}, "hops": [{"from": "A", "to": "B", "in which": "an atom of Al moves 3.39 Å", "top, eV": 2.7}, {"from": "B", "to": "A", "in which": "an atom of Al moves 3.39 Å", "top, eV": 2.7}, {"from": "A", "to": "A", "in which": "the guest moves 3.24 Å", "top, eV": 2.48}]}, "notes_on_the_results": {"doubts": ["With the highest saddle the whole cell distorts (its far half by 0.10 Å), so that energy may depend much on the cell's size.", "A host atom's hop limits the path, and atoms can take wrong sites well under its top. Cycles with two host atoms on wrong sites weren't tried, so the barrier is an upper bound."]}, "run_times": ["r²SCAN relaxation of the perfect supercell, in our DFT code (108 atoms): 83 s on 16 vCPUs (AMD EPYC).", "r²SCAN single points at the full cutoff, on the fine mesh with a search for lower electronic states, and on the coarse mesh, in our DFT code, 6 runs (107 to 108 atoms): 26 to 40 s each on one H100.", "single points in PBEsol, RPBE, optB86b-vdW, in our DFT code, 4 runs (107 to 108 atoms): 11 to 19 s each on one H100.", "relaxations of a reference crystal or molecule in each functional, in our DFT code, 8 runs (1 to 4 atoms): 5 to 49 s each on 8 vCPUs (AMD EPYC, Intel Xeon).", "a search for forms and paths with the learned potential PET-OMat-S 1.0, which only proposes structures (107 atoms): 309 s on 8 vCPUs (Intel Xeon).", "a stretch of the search for the lowest path, which is many r²SCAN relaxations and elastic bands, in our DFT code (107 atoms): 130 s on one H100.", "a search for single sites' forms with the learned potential PET-OMat-S 1.0, which only proposes structures, 2 runs (107 to 108 atoms): 70 to 127 s each on 4 vCPUs (AMD EPYC, Intel Xeon).", "r²SCAN relaxations of one site, in our DFT code, 2 runs (107 to 108 atoms): 66 to 117 s each on 8 vCPUs (AMD EPYC, AMD EPYC 9755)."]}